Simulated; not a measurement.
{"series": "Core levels after a step on β-Si₃N₄(0001) with 6.0 NH₂ and 6.0 NH per nm²: GaL₃ binds at N–H and loses L as HL", "what_changes": "the ligand L", "about": "These values are gathered from the members' own records, and the series may have further members that aren't given here. A pair of members is compared in the methods that have both. The methods disagree on it if two put it in opposite orders, each by more than any stated margin, and it's otherwise too close to tell if one is within that margin. Signs are counted likewise. A percentage is null where the mean size is within the margin. Agreement between methods doesn't show that they're right.", "quantities": [{"quantity": "Ga 2p3/2 binding energy from the clean face's vacuum level, in eV", "methods_and_checks": ["Plane-wave PAW DFT in VASP 6.6.1, as the difference of total energies with and without a core hole, corrected on a surface for the hole's periodic images. Each functional takes the same structure, which r²SCAN+rVV10 in our DFT code relaxed, mostly from a learned potential's proposal. Each element's binding energies are tied to one measured line, so the functionals' agreement on their size shows little, and it's their changes between members that test them. The runs have a frozen core, and on our test molecules r²SCAN's 2p shifts of Al, Si, P and S were on average 6 to 7% larger than all-electron PySCF's, by up to 0.6 eV, and some metals' were off by as large a share or more. A small shift whose initial- and final-state parts nearly cancel can be off by a larger one. A member with unlike atoms of an element gives the sort that its note names. Unless the quantity names an element, that atom can be of another element from one member to the next, as the one that binds comes first. Outside metals each face has its own zero, its vacuum level, so a change of binding energy between faces includes that of their potentials, and spectra wouldn't show it as it stands. Members can differ in their site and coverage, and their own records have the known errors."], "members": [{"member": "Et", "note": "2p3/2 of Ga in C4H10Ga, bonded to 2 C, and to 2 N of the surface; its sort is unchecked against measurements", "r²SCAN": 1120.32, "HSE06": 1120.33, "PBEsol": 1120.18}, {"member": "Me", "note": "2p3/2 of Ga in C2H6Ga, bonded to 2 C, and to N of the surface; its sort is unchecked against measurements", "r²SCAN": 1121.62, "HSE06": 1121.67, "PBEsol": 1121.47}], "agreement": {"margin": 0.1, "all methods": {"on_each_member's_sign": {"agree": 2, "disagree": 0}, "on_each_pair's_order": {"agree": 1, "disagree": 0}}, "HSE06 against r²SCAN": {"on_each_member's_sign": {"agree": 2, "disagree": 0}, "on_each_pair's_order": {"agree": 1, "disagree": 0}, "mean_difference": 0.03, "mean_absolute_difference_as_percent_of_the_mean_size": 0.0, "mean_absolute_difference_in_changes_between_members_as_percent_of_their_mean_size": 3.1}, "PBEsol against r²SCAN": {"on_each_member's_sign": {"agree": 2, "disagree": 0}, "on_each_pair's_order": {"agree": 1, "disagree": 0}, "mean_difference": -0.145, "mean_absolute_difference_as_percent_of_the_mean_size": 0.0, "mean_absolute_difference_in_changes_between_members_as_percent_of_their_mean_size": 0.8}}}, {"quantity": "C 1s binding energy from the clean face's vacuum level, in eV", "methods_and_checks": ["Plane-wave PAW DFT in VASP 6.6.1, as the difference of total energies with and without a core hole, corrected on a surface for the hole's periodic images. Each functional takes the same structure, which r²SCAN+rVV10 in our DFT code relaxed, mostly from a learned potential's proposal. Each element's binding energies are tied to one measured line, so the functionals' agreement on their size shows little, and it's their changes between members that test them. The runs have a frozen core, and on our test molecules r²SCAN's 2p shifts of Al, Si, P and S were on average 6 to 7% larger than all-electron PySCF's, by up to 0.6 eV, and some metals' were off by as large a share or more. A small shift whose initial- and final-state parts nearly cancel can be off by a larger one. A member with unlike atoms of an element gives the sort that its note names. Unless the quantity names an element, that atom can be of another element from one member to the next, as the one that binds comes first. Outside metals each face has its own zero, its vacuum level, so a change of binding energy between faces includes that of their potentials, and spectra wouldn't show it as it stands. Members can differ in their site and coverage, and their own records have the known errors."], "members": [{"member": "Et", "note": "1s of C in C4H10Ga, bonded to 2 H, C and Ga; its sort is unchecked against measurements", "r²SCAN": 287.25, "HSE06": 287.27, "PBEsol": 287.38}, {"member": "Me", "note": "1s of C in C2H6Ga, bonded to 3 H and Ga; its sort is unchecked against measurements", "r²SCAN": 288.47, "HSE06": 288.51, "PBEsol": 288.52}], "agreement": {"margin": 0.1, "all methods": {"on_each_member's_sign": {"agree": 2, "disagree": 0}, "on_each_pair's_order": {"agree": 1, "disagree": 0}}, "HSE06 against r²SCAN": {"on_each_member's_sign": {"agree": 2, "disagree": 0}, "on_each_pair's_order": {"agree": 1, "disagree": 0}, "mean_difference": 0.03, "mean_absolute_difference_as_percent_of_the_mean_size": 0.0, "mean_absolute_difference_in_changes_between_members_as_percent_of_their_mean_size": 1.6}, "PBEsol against r²SCAN": {"on_each_member's_sign": {"agree": 2, "disagree": 0}, "on_each_pair's_order": {"agree": 1, "disagree": 0}, "mean_difference": 0.09, "mean_absolute_difference_as_percent_of_the_mean_size": 0.0, "mean_absolute_difference_in_changes_between_members_as_percent_of_their_mean_size": 6.6}}}, {"quantity": "shift from the substrate's own line, of a surface atom that the species has changed, in eV", "methods_and_checks": ["Plane-wave PAW DFT in VASP 6.6.1, as the difference of total energies with and without a core hole, corrected on a surface for the hole's periodic images. Each functional takes the same structure, which r²SCAN+rVV10 in our DFT code relaxed, mostly from a learned potential's proposal. Each element's binding energies are tied to one measured line, so the functionals' agreement on their size shows little, and it's their changes between members that test them. The runs have a frozen core, and on our test molecules r²SCAN's 2p shifts of Al, Si, P and S were on average 6 to 7% larger than all-electron PySCF's, by up to 0.6 eV, and some metals' were off by as large a share or more. A small shift whose initial- and final-state parts nearly cancel can be off by a larger one. A member with unlike atoms of an element gives the sort that its note names. Unless the quantity names an element, that atom can be of another element from one member to the next, as the one that binds comes first. Outside metals each face has its own zero, its vacuum level, so a change of binding energy between faces includes that of their potentials, and spectra wouldn't show it as it stands. Members can differ in their site and coverage, and their own records have the known errors."], "members": [{"member": "Et", "note": "1s of surface N bonded to 2 Si, and to Ga of the species; its sort is unchecked against measurements", "r²SCAN": -0.42, "HSE06": -0.4, "PBEsol": -0.37}, {"member": "Me", "note": "1s of surface N bonded to H and Si, and to Ga of the species; its sort is unchecked against measurements", "r²SCAN": 0.54, "HSE06": 0.52, "PBEsol": 0.54}], "agreement": {"margin": 0.1, "all methods": {"on_each_member's_sign": {"agree": 2, "disagree": 0}, "on_each_pair's_order": {"agree": 1, "disagree": 0}}, "HSE06 against r²SCAN": {"on_each_member's_sign": {"agree": 2, "disagree": 0}, "on_each_pair's_order": {"agree": 1, "disagree": 0}, "mean_difference": 0.0, "mean_absolute_difference_as_percent_of_the_mean_size": 4.2, "mean_absolute_difference_in_changes_between_members_as_percent_of_their_mean_size": 4.2}, "PBEsol against r²SCAN": {"on_each_member's_sign": {"agree": 2, "disagree": 0}, "on_each_pair's_order": {"agree": 1, "disagree": 0}, "mean_difference": 0.025, "mean_absolute_difference_as_percent_of_the_mean_size": 5.2, "mean_absolute_difference_in_changes_between_members_as_percent_of_their_mean_size": 5.2}}}]}